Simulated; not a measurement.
{"formula": "Zr4Ni3Pt", "space_group": "Pmm2", "property": "orbital make-up of the electronic states", "method": {"name": "r²SCAN, with Löwdin's projections of the states", "program": "our DFT code", "known_error": "In our tests on 61 crystals, our DFT code and VASP agreed within 0.05 eV on a centre and 1 point on a share nine times in ten, but another choice of orbitals often changes a share by 10 to 60% of itself, and typically moves a centre by 0.1 eV, or by 0.3 for an early metal's d and 0.7 for a metal's p."}, "notes": ["Our DFT code projects the states on free atoms' orbitals, made orthogonal by Löwdin's method, and our own script averages over energy, so counts and shares are approximate.", "A shell's centre is the mean energy of the middle 80% of its filled states, over all its element's atoms, and its marks are the means around their 10% and 90% points. Its count includes its share of the bonds, so a formally empty shell has one too.", "Energies are from the Fermi level, and states are counted down to −12 eV, or −17 for Zr 4d. A shell may have gaps between its marks, so its centre is a mean and needn't be a level. Weight in a distant band can pull a mark far out, and the centre too.", "Densities of states are of both spins, and are converged to about 5%, except beside narrow peaks and in dips. Those at the Fermi level are averaged over about 0.1 eV, so beside a steep edge they take in its tail.", "The rest of the states lies in shells that aren't named, such as most elements' outer s, or in no orbital, as between the atoms. Most metals' empty p shells aren't projected on, so their neighbours' counts and shares take in part of that weight.", "These states are calculated without spin–orbit coupling, which would split Pt 5d."], "values": {"filled_shells": {"Zr 4d": {"electrons_per_atom": 3.1, "centre_eV": -2.33, "lower_mark_eV": -4.8, "upper_mark_eV": -0.4}, "Ni 3d": {"electrons_per_atom": 8.8, "centre_eV": -2.31, "lower_mark_eV": -3.3, "upper_mark_eV": -1.5}, "Pt 5d": {"electrons_per_atom": 8.8, "centre_eV": -4.42, "lower_mark_eV": -5.3, "upper_mark_eV": -2.5}}, "states_at_the_fermi_level_per_eV_per_atom": 0.48, "mean_states_per_eV_per_atom_in_ranges_from_the_fermi_level": {"−1.5 to 0 eV": 0.7, "−0.3 to 0 eV": 0.63, "0 to 0.3 eV": 0.55, "0 to 1.5 eV": 0.95}, "shares_at_the_fermi_level_percent": {"Zr 4d": 60, "Ni 3d": 16, "Pt 5d": 3, "the rest": 22}, "states_at_the_fermi_level_per_eV_per_atom_of_its_element": {"Zr 4d": 0.57, "Ni 3d": 0.21, "Pt 5d": 0.1}}, "structure": {"cell": {"a": 3.327, "b": 4.12, "c": 10.085}, "sites": [["Zr", "1a", 0, 0, 0], ["Zr", "1b", 0, 0.5, 0.2903], ["Zr", "1c", 0.5, 0, 0.5061], ["Zr", "1d", 0.5, 0.5, 0.7751], ["Ni", "1a", 0, 0, 0.7252], ["Ni", "1b", 0, 0.5, 0.5619], ["Ni", "1c", 0.5, 0, 0.2377], ["Pt", "1d", 0.5, 0.5, 0.0601]], "relaxed_in": "r²SCAN", "starting_structure": "a calculated one from the Alexandria database"}, "ground_state": {"method": "r²SCAN", "program": "our DFT code", "energy_above_hull_meV_per_atom": 14, "magnetic_order": "none"}, "notes_on_the_results": {"notes": ["Within 1.5 eV of the Fermi level the density of states, per eV and atom and averaged over about 0.1 eV, is highest (1.28) at +0.70 eV. Within 1.5 eV of the Fermi level it is lowest (0.48) at the Fermi level."]}, "run_times": {"this_property": ["Our DFT code, r²SCAN single point with density of states (8 atoms, 396 k-points, 2,240-point k-mesh for the density of states): 51 s on 16 vCPUs (AMD EPYC)."]}}